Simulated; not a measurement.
{"formula": "LiRa2AmO6", "space_group": "Fm-3m", "property": "magnetic ground state among collinear orders", "method": {"name": "r²SCAN", "program": "dft", "known_error": "On compounds of Ce, Yb and the actinides in our tests, it told rightly whether a magnet has a net moment or is an antiferromagnet in 29 of 41, and gave moments to 30 of 43 that have no magnetic order."}, "notes": ["The moments are spins alone, and a site's is that within a sphere whose radius is about 0.4 of its atom's shortest bond.", "The values with spin–orbit coupling rest on a further run, with no atom moved and the spins started along c. All the others leave it out.", "Nearly all the compounds of Am and Ra from which the hull is built are copies of like elements' compounds, so a missing competing phase is likelier than usual.", "A partly filled 5f shell has several states in r²SCAN, and a calculation can end in one that is up to 0.1 eV per atom above the lowest, with another gap and another ranking of the magnetic orders. In our tests against measurement, r²SCAN bound trivalent americium too weakly, by about 0.8 eV for each Am atom, and tetravalent by 0.4. So it can make americium divalent where it really isn't.", "The moments on americium are the spins alone, without the orbital moment, which opposes the spin and is usually as large or larger. The real moments on americium, and their order, may be quite different, or they may vanish.", "r²SCAN puts the filled 5f levels of americium too high and the empty ones too low, so the real gap may be much wider than r²SCAN's, as it was by 1.5 to 2 eV in our tests of three dioxides."], "caution": "Some of these results are doubtful; see the notes after them.", "structure": {"cell": {"a": 8.498}, "sites": [["Li", "4a", 0, 0, 0], ["Ra", "8c", 0.25, 0.25, 0.25], ["Am", "4b", 0.5, 0.5, 0.5], ["O", "24e", 0.2636, 0, 0]], "relaxed_in": "r²SCAN", "starting_structure": "a guess, made by putting other elements into another crystal's structure, with its cell estimated from like compounds, by learned potentials and a fit to DFT's volumes"}, "values": {"magnetic_order": "antiferromagnetic", "kind_of_order_is_decided_in_this_method": true, "net_moment_μB_per_formula_unit": 0.0, "site_moments_μB": {"Am": [2.35, -2.35], "O": [0.11, -0.11]}, "with_spin_orbit": {"sizes_of_spin_moments_μB": {"Am": 0.24}}, "without_it_on_the_same_k_points": {"sizes_of_spin_moments_μB": {"Am": 2.35}}, "list_of_orders_from_another_structure_or_filling": [{"order": "the ground state's order (spins opposed in half of the Am–Am pairs at 6.01 Å)", "energy_meV_per_magnetic_atom": -160}, {"order": "no moments", "energy_meV_per_magnetic_atom": -30}, {"order": "spins opposed in 2/3 of the Am–Am pairs at 6.01 Å", "energy_meV_per_magnetic_atom": -27}, {"order": "parallel spins", "energy_meV_per_magnetic_atom": 0}]}, "ground_state": {"method": "r²SCAN", "program": "dft", "energy_above_hull_meV_per_atom": 8}, "notes_on_the_results": {"notes": ["By their coarse meshes of k-points, the list's energies can be several meV off.", "Spins are opposed in half of the Am–Am pairs at 6.01 Å and in all at 8.50 Å. The spins form alternating (111) layers, 4.9 Å apart. With its spins parallel, the net moment is 2.00 μB per formula unit, which counts the spin outside the spheres too.", "This is the lowest state found from eight collinear starts. The list's distances and energies, per Am, are from rougher runs with fewer k-points, on the structure to which parallel spins first relaxed. With the two compared states relaxed and with the full k-points, this state lies 1.2 meV per Am below parallel spins. In the list, the states at −27 and 0 are metals.", "The starting structure's symmetry leaves electrons in a partly filled degenerate level, which this order's lower symmetry splits. Parallel spins weren't found with the same distortion, so the small difference between the two may hold more than a coupling of the spins.", "Spin–orbit coupling, which the search of orders leaves out, splits an f shell's levels by itself, so the real crystal may gain nothing by distorting.", "In its magnetic order, a distortion strains the crystal by up to 0.3%, which is averaged out in the structure that is given.", "The list is from before parallel spins gained 162 meV per Am, so its differences hold much of that gain, and aren't couplings of the spins."]}}